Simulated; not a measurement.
{"formula": "K2Fe(HPO4)(H2PO4)F2", "space_group": "P2_1", "property": "magnetic ground state among collinear orders", "method": {"name": "r²SCAN+U (U = 2.5 eV on Fe)", "program": "dft", "known_error": "On oxides and halides with a U in our tests, it told rightly whether a magnet has a net moment or is an antiferromagnet in 158 of 184, missed measured ordered moments by 0.3 μB on average, and gave an order to 10 of 11 that really have none. Its competing phases and elements may have used any of our builds. Put on one zero, their energies agreed within 0.13 meV per atom in nine of ten, but about one magnetic run in fifty ended in another state."}, "notes": ["The moments are spins alone, and a site's is that within a sphere whose radius is about 0.4 of its atom's shortest bond.", "A label such as O1 counts that element's sites, in the structure's order.", "In our tests on oxides, the gap in r²SCAN with a U missed measured ones by 0.5 eV on average, and was about as often too wide as too narrow."], "caution": "Some of these results are doubtful; see the notes after them.", "values": {"magnetic_order": "ferromagnetic", "kind_of_order_is_decided_in_this_method": false, "net_moment_μB_per_formula_unit": 5.0, "magnetisation_T": 0.27, "site_moments_μB": {"Fe": 4.07, "O1": 0.07, "O2": 0.06, "O3": 0.06, "O4": 0.07, "F1": 0.09, "F2": 0.08}, "list_of_orders": [{"order": "spins opposed in all of the Fe–Fe pairs at 4.80 Å and none at 6.83 Å", "energy_meV_per_magnetic_atom": -0.5}, {"order": "spins opposed in all of the Fe–Fe pairs at 4.80 Å and half at 6.83 Å", "energy_meV_per_magnetic_atom": -0.4}, {"order": "spins opposed in all of the Fe–Fe pairs at 4.80 Å and all at 6.83 Å", "energy_meV_per_magnetic_atom": -0.4}, {"order": "spins opposed in none of the Fe–Fe pairs at 4.80 Å and all at 6.83 Å", "energy_meV_per_magnetic_atom": 0.0}, {"order": "parallel spins", "energy_meV_per_magnetic_atom": 0}]}, "structure": {"cell": {"a": 4.796, "b": 8.317, "c": 10.842, "beta": 92.8}, "sites": [["K", "2a", 0.0038, 0, 0.0834], ["K", "2a", 0.0088, 0.2958, 0.5806], ["Fe", "2a", -0.0019, 0.8949, 0.7498], ["H", "2a", 0.4553, 0.7424, 0.9765], ["H", "2a", 0.4573, 0.553, 0.4776], ["H", "2a", 0.4858, 0.8844, 0.2472], ["P", "2a", 0.4879, 0.637, 0.1631], ["P", "2a", 0.4821, 0.6536, 0.6658], ["O", "2a", 0.2584, 0.2045, 0.2578], ["O", "2a", 0.2537, 0.0902, 0.7599], ["O", "2a", 0.2684, 0.5086, 0.1401], ["O", "2a", 0.2669, 0.786, 0.6424], ["O", "2a", 0.3448, 0.7854, 0.2213], ["O", "2a", 0.346, 0.5054, 0.7214], ["O", "2a", 0.4021, 0.1036, 0.4647], ["O", "2a", 0.401, 0.1937, 0.9658], ["F", "2a", 0.1816, 0.4892, 0.3982], ["F", "2a", 0.1806, 0.8067, 0.9007]], "relaxed_in": "r²SCAN+U (U = 2.5 eV on Fe)", "starting_structure": "a calculated one from the Materials Project"}, "ground_state": {"method": "r²SCAN+U", "program": "dft", "energy_above_hull_meV_per_atom": 0}, "notes_on_the_results": {"notes": ["By their coarse meshes of k-points, the list's energies can be several meV off.", "The lowest orders that were compared lie within 1 meV per magnetic atom of each other, so in this method the crystal would order only below about 10 K, if at all, unless other pairs of spins couple more strongly.", "The magnetic order is undecided, since the lowest states are too close to rank with confidence. One of them has opposed spins and no net moment, and the values are for another.", "No state is clearly lower than this one, of those found from 11 collinear starts. The list's distances and energies, per Fe, are from rougher runs with fewer k-points, on the structure relaxed from parallel spins. With the full k-points, and relaxed only where that promised a gain, the best other state lies 0.5 meV per Fe lower. That is so slight that parallel spins are shown by convention. The gap depends on the order: in r²SCAN+U and on the same k-points, another state, with opposed spins and no net moment, has a gap that is 0.10 eV wider. The list leaves out further states, from 0.0 up."]}}